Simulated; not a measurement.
{"formula": "YRh4P2", "space_group": "P4_2/mnm", "property": "orbital make-up of the electronic states", "method": {"name": "r²SCAN, with Löwdin's projections of the states", "program": "our DFT code", "known_error": "In our tests on 61 crystals, our DFT code and VASP agreed within 0.05 eV on a centre and 1 point on a share nine times in ten, but another choice of orbitals often changes a share by 10 to 60% of itself, and typically moves a centre by 0.1 eV, or by 0.3 for an early metal's d and 0.7 for a metal's p."}, "notes": ["Our DFT code projects the states on free atoms' orbitals, made orthogonal by Löwdin's method, and our own script averages over energy, so counts and shares are approximate.", "A shell's centre is the mean energy of the middle 80% of its filled states, over all its element's atoms, and its marks are the means around their 10% and 90% points. Its count includes its share of the bonds, so a formally empty shell has one too.", "Energies are from the Fermi level, and states are counted down to −12 eV, or −17 for Y 4d and P 3p. A shell may have gaps between its marks, so its centre is a mean and needn't be a level. Weight in a distant band can pull a mark far out, and the centre too.", "Densities of states are of both spins, and are converged to about 5%, except beside narrow peaks and in dips. Those at the Fermi level are averaged over about 0.1 eV, so beside a steep edge they take in its tail.", "The rest of the states lies in shells that aren't named, such as most elements' outer s, or in no orbital, as between the atoms. Most metals' empty p shells aren't projected on, so their neighbours' counts and shares take in part of that weight.", "The d shell of Y is wide enough to take in part of the neighbours' states, so its weight in the filled states and at the Fermi level can be too high."], "structure": {"cell": {"a": 7.571, "c": 3.663}, "sites": [["Y", "2a", 0, 0, 0], ["Rh", "8i", 0.1776, 0.571, 0], ["P", "4f", 0.2676, 0.2676, 0]], "relaxed_in": "r²SCAN", "starting_structure": "a calculated one from the Alexandria database"}, "values": {"filled_shells": {"Y 4d": {"electrons_per_atom": 2.1, "centre_eV": -3.3, "lower_mark_eV": null, "upper_mark_eV": -0.7}, "Rh 4d": {"electrons_per_atom": 8.2, "centre_eV": -2.99, "lower_mark_eV": -5.7, "upper_mark_eV": -0.8}, "P 3p": {"electrons_per_atom": 3.4, "centre_eV": -5.34, "lower_mark_eV": -6.9, "upper_mark_eV": -1.9}}, "states_at_the_fermi_level_per_eV_per_atom": 0.6, "mean_states_per_eV_per_atom_in_ranges_from_the_fermi_level": {"−1.5 to 0 eV": 0.83, "−0.3 to 0 eV": 0.54, "0 to 0.3 eV": 0.59, "0 to 1.5 eV": 0.56}, "shares_at_the_fermi_level_percent": {"Rh 4d": 69, "P 3p": 13, "Y 4d": 9, "the rest": 9}, "states_at_the_fermi_level_per_eV_per_atom_of_its_element": {"Y 4d": 0.37, "Rh 4d": 0.72, "P 3p": 0.27}}, "ground_state": {"method": "r²SCAN", "program": "our DFT code", "energy_above_hull_meV_per_atom": 58, "magnetic_order": "none"}, "notes_on_the_results": {"notes": ["Part of Y 4d lies far down, among the s bands, which pull its lower mark down to −8.9 eV, so that isn't given as a value.", "Within 1.5 eV of the Fermi level the density of states, per eV and atom and averaged over about 0.1 eV, is highest (1.16) at −1.30 eV. Within 1.5 eV of the Fermi level it is lowest (0.44) at +0.80 eV."]}, "run_times": {"this_property": ["Our DFT code, r²SCAN single point with density of states (14 atoms, 250 k-points, 1,458-point k-mesh for the density of states): 16 s on 16 vCPUs (AMD EPYC)."]}}